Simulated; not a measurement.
{"series": "Pairs of a vacancy of Cd with a defect on a site of Cd in zinc-blende CdTe, at the charge -1", "what_changes": "the partner", "about": "These values are gathered from the members' own records, and the series may have further members that aren't given here. A pair of members is compared in the methods that have both. The methods disagree on it if two put it in opposite orders, each by more than any stated margin, and it's otherwise too close to tell if one is within that margin. Signs are counted likewise. A percentage is null where the mean size is within the margin. Agreement between methods doesn't show that they're right.", "quantities": [{"quantity": "the relaxation volume with the Fermi level tied to the valence band's edge, in Å³", "methods_and_checks": ["Plane-wave PAW DFT, from supercells' stresses, with each method on its own lattice. Against measurements, and as a share of their mean size, HSE06 missed the volumes of 12 dopants in Si, Ge, GaAs and diamond by 20% on average, the pressure shifts of 16 levels in Si, Ge, GaAs and InP by 19%, and the traceless dipoles of 6 defects in Si and diamond by 26%, with every clear sign right. Most of those levels' shifts are largely the band's own. No other host was checked, and so no oxide or nitride."], "members": [{"member": "Ag on a site of Cd", "HSE06": -13.7, "DD-r²SCAN": -16.0, "r²SCAN": -18.0}, {"member": "In on a site of Cd", "HSE06": -26.7, "DD-r²SCAN": -27.3, "r²SCAN": -28.2}, {"member": "Na on a site of Cd", "HSE06": -15.6, "DD-r²SCAN": -17.9, "r²SCAN": -19.6}], "agreement": {"margin": 0.7, "all methods": {"on_each_member's_sign": {"agree": 3, "disagree": 0}, "on_each_pair's_order": {"agree": 3, "disagree": 0}}, "DD-r²SCAN against HSE06": {"on_each_member's_sign": {"agree": 3, "disagree": 0}, "on_each_pair's_order": {"agree": 3, "disagree": 0}, "mean_difference": -1.73, "mean_absolute_difference_as_percent_of_the_mean_size": 9.3, "mean_absolute_difference_in_changes_between_members_as_percent_of_their_mean_size": 13.1}, "r²SCAN against HSE06": {"on_each_member's_sign": {"agree": 3, "disagree": 0}, "on_each_pair's_order": {"agree": 3, "disagree": 0}, "mean_difference": -3.27, "mean_absolute_difference_as_percent_of_the_mean_size": 17.5, "mean_absolute_difference_in_changes_between_members_as_percent_of_their_mean_size": 21.5}}}]}